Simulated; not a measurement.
{"material": "amorphous In₃₁Sn₃₁Si₂₈Mg₁₀ oxide", "family": "amorphous oxide semiconductors", "design": {"base": "In", "second": "Si", "second_percent": 28, "third": "Mg", "third_percent": 10, "fourth": "Sn", "fourth_percent": 31}, "nominal_atomic_percent": {"In": 11.29, "Mg": 3.64, "O": 63.57, "Si": 10.2, "Sn": 11.29}, "method": "One cell of this glass, which learned potentials quenched from the melt and DFT then relaxed. One cell's values scatter about the glass's. Springs kept the hot anions from pairing. So fast a quench leaves more disorder than a real glass has, and the composition may really crystallise or unmix. VASP then calculated the cells in r²SCAN+rVV10 at one k-point, without spin. A cell counts as relaxed if no force is over 0.15 eV/Å. A learned potential proposes how the ions follow a strain or a field, and directions in which it slides are pinned. That can leave one cell's modulus a fifth too high. The moduli are Voigt's averages, an upper bound. Neighbours are counted within 1.32 times the cation's usual distance to its three nearest anions, and their means are over the cations. The mean bond length averages each kind of bond's median. The formation energy is from the elements' crystals and molecules, whose runs had their own cutoff and k-meshes, with no correction. The electrons' responses are plain r²SCAN's. The spectrum is of independent electrons on a finer mesh, with the empty bands raised by HSE06's shift. Tauc's line is fitted where α is 30,000 to 200,000 per cm, and no gap is given where it ends well below the cells' lowest transitions. The index is at 633 nm, from ε∞ in a finite field, with that spectrum's dispersion.", "check_against_measurements": {"summary": "Against measurements on dense films and bulk glasses of oxides and oxynitrides, this method's mean error, and its root-mean-square error in a change, were: density 1% low and 5% (45 cases); Young's modulus 18% low and 21% (29 cases); index 1% high and 3% (34 cases); dielectric constant κ 3% low and 37% (76 cases); Tauc gap 13% low and 23% (31 cases, and 1 with no value). Over amorphous materials of all sorts, they were 1% high and 2% for 50 bond lengths, and 1% high and 13% for 53 coordination numbers. No formation energy or thermal conductivity was compared.", "properties": {"density": {"bar": "met", "least_change_taken_as_resolved": "12%"}, "Young's modulus": {"bar": "missed, with an error in a change of 21% (23% among films), against a bar of 11% and 64% for predicting no change", "least_change_taken_as_resolved": "26%"}, "refractive index": {"bar": "missed, with an error in a change of 4.1% among films, against a bar of 3.5% and 19% for predicting no change", "least_change_taken_as_resolved": "7%"}, "dielectric constant κ": {"bar": "missed, with an error in a change of 37% (45% among films), against a bar of 15% and 90% for predicting no change", "least_change_taken_as_resolved": "57%"}, "mean bond length": {"bar": "missed, with an error in a change of 2.7% among films, against a bar of 2% and 22% for predicting no change", "least_change_taken_as_resolved": "4%"}, "mean coordination number": {"bar": "missed, with an error in a change of 13% (15% among films), against a bar of 10% and 69% for predicting no change", "least_change_taken_as_resolved": "17%"}}}, "atoms_in_the_cell": {"In": 12, "Mg": 4, "O": 66, "Si": 11, "Sn": 11}, "density_g_per_cm3": 5.281, "youngs_modulus_gpa": 98.979, "mean_coordination": 5.289, "mean_bond_length_angstrom": 1.997, "formation_energy_ev_per_atom": -2.227, "static_dielectric_constant": 11.687, "refractive_index": 1.873, "bulk_modulus_gpa": 105.239, "shear_modulus_gpa": 36.843, "electronic_dielectric_constant": 3.399, "hse06_gap_between_levels_at_gamma_ev": 3.216, "failures": [], "structure_from_the_learned_potential": {"cubic_cell_side_angstrom": 10.942, "positions_angstrom": {"In": [[7.15, 9.012, 2.752], [9.289, 6.618, 5.125], [3.675, 0.31, 9.818], [5.546, 3.239, 7.869], [8.703, 9.712, 5.709], [5.188, 1.616, 2.143], [6.539, 4.16, 4.465], [2.982, 4.019, 9.589], [0.709, 9.546, 7.516], [0.582, 5.424, 2.305], [8.455, 4.623, 7.758], [9.774, 8.252, 0.1]], "Mg": [[8.947, 3.233, 1.921], [6.305, 7.552, 5.91], [0.905, 0.3, 4.532], [8.622, 0.532, 0.932]], "O": [[0.961, 0.569, 2.614], [1.399, 3.159, 10.735], [7.103, 8.868, 7.252], [4.713, 4.97, 8.769], [5.257, 1.421, 0.001], [9.504, 5.047, 1.739], [10.363, 2.964, 5.579], [4.343, 4.461, 0.324], [10.066, 7.012, 9.341], [1.718, 0.192, 0.093], [8.69, 0.835, 5.187], [4.337, 8.253, 6.16], [9.339, 2.772, 8.231], [8.928, 10.821, 7.549], [9.878, 8.307, 6.834], [9.99, 4.571, 9.915], [5.454, 9.913, 9.45], [10.831, 0.827, 9.304], [7.817, 6.413, 6.578], [7.772, 0.233, 2.826], [3.941, 0.289, 5.942], [10.123, 2.103, 0.821], [5.209, 8.206, 3.543], [0.518, 0.445, 6.496], [7.074, 3.732, 6.479], [8.258, 8.954, 9.643], [2.983, 7.023, 4.377], [10.908, 6.755, 3.788], [0.423, 6.483, 0.48], [7.713, 0.87, 10.033], [4.501, 2.51, 6.234], [1.57, 3.211, 7.76], [6.72, 3.379, 9.68], [10.538, 9.702, 4.477], [6.178, 1.783, 4.539], [4.53, 10.713, 2.87], [4.991, 3.621, 2.82], [4.274, 6.087, 2.324], [3.165, 1.561, 1.618], [6.975, 5.445, 1.103], [8.562, 7.567, 1.735], [2.872, 6.07, 6.943], [7.831, 8.26, 4.545], [6.535, 9.545, 0.915], [3.761, 2.188, 8.781], [7.528, 5.99, 9.107], [6.234, 1.03, 7.438], [2.422, 9.911, 4.189], [3.877, 9.67, 0.378], [2.376, 4.286, 2.078], [7.339, 2.289, 1.147], [7.883, 5.712, 3.617], [6.145, 10.466, 5.3], [5.309, 7.443, 10.607], [1.391, 5.521, 9.085], [8.136, 2.874, 3.611], [10.208, 5.504, 6.849], [1.359, 4.662, 5.052], [1.602, 8.647, 2.041], [1.84, 2.042, 4.977], [5.379, 5.935, 4.836], [2.443, 10.874, 8.136], [1.591, 8.215, 6.085], [10.122, 10.25, 0.539], [0.256, 3.308, 3.093], [0.491, 9.224, 9.544]], "Si": [[2.982, 7.358, 6.03], [3.984, 4.551, 1.91], [8.199, 5.972, 2.014], [0.746, 3.22, 4.695], [5.35, 9.026, 10.87], [6.717, 2.044, 10.607], [0.338, 10.612, 10.355], [7.724, 1.368, 4.01], [5.465, 1.017, 5.953], [4.498, 6.743, 3.752], [0.056, 5.844, 9.972]], "Sn": [[8.45, 7.611, 8.17], [5.941, 5.563, 10.305], [10.564, 2.688, 9.86], [7.201, 10.455, 8.573], [1.01, 8.451, 3.925], [4.373, 9.753, 4.662], [1.173, 5.042, 7.021], [2.626, 10.403, 1.917], [1.298, 2.243, 1.618], [9.792, 1.506, 6.798], [2.659, 1.613, 6.963]]}}, "structure_relaxed_by_dft": {"cubic_cell_side_angstrom": 10.924, "positions_angstrom": {"In": [[7.125, 9.004, 2.751], [9.269, 6.616, 5.122], [3.664, 0.319, 9.794], [5.523, 3.235, 7.853], [8.675, 9.701, 5.692], [5.189, 1.607, 2.139], [6.526, 4.155, 4.463], [2.984, 4.028, 9.587], [0.698, 9.522, 7.506], [0.585, 5.422, 2.307], [8.435, 4.609, 7.748], [9.764, 8.241, 0.111]], "Mg": [[8.927, 3.234, 1.9], [6.289, 7.527, 5.911], [0.881, 0.302, 4.507], [8.601, 0.53, 0.926]], "O": [[0.954, 0.564, 2.598], [1.409, 3.148, 10.712], [7.085, 8.852, 7.244], [4.706, 4.979, 8.751], [5.238, 1.429, 10.906], [9.493, 5.05, 1.74], [10.347, 2.957, 5.564], [4.347, 4.441, 0.327], [10.053, 7.006, 9.321], [1.723, 0.201, 0.091], [8.693, 0.842, 5.177], [4.334, 8.229, 6.151], [9.319, 2.766, 8.219], [8.918, 10.802, 7.539], [9.857, 8.29, 6.818], [9.976, 4.563, 9.908], [5.439, 9.906, 9.432], [10.829, 0.826, 9.271], [7.794, 6.395, 6.574], [7.771, 0.231, 2.822], [3.942, 0.281, 5.943], [10.104, 2.105, 0.803], [5.197, 8.191, 3.541], [0.526, 0.438, 6.475], [7.056, 3.72, 6.466], [8.245, 8.948, 9.638], [2.967, 7.018, 4.369], [10.89, 6.74, 3.793], [0.43, 6.478, 0.484], [7.708, 0.881, 10.008], [4.487, 2.509, 6.209], [1.509, 3.173, 7.74], [6.713, 3.393, 9.662], [10.511, 9.679, 4.456], [6.174, 1.782, 4.534], [4.538, 10.688, 2.871], [4.986, 3.609, 2.827], [4.266, 6.076, 2.318], [3.167, 1.557, 1.629], [6.96, 5.425, 1.11], [8.537, 7.564, 1.736], [2.873, 6.035, 6.93], [7.807, 8.241, 4.537], [6.524, 9.541, 0.912], [3.736, 2.203, 8.757], [7.523, 5.982, 9.105], [6.229, 1.04, 7.431], [2.416, 9.898, 4.186], [3.865, 9.65, 0.382], [2.372, 4.274, 2.074], [7.314, 2.281, 1.15], [7.869, 5.703, 3.621], [6.15, 10.448, 5.297], [5.305, 7.428, 10.587], [1.392, 5.498, 9.069], [8.126, 2.879, 3.597], [10.188, 5.492, 6.834], [1.365, 4.658, 5.035], [1.59, 8.631, 2.034], [1.843, 2.034, 4.951], [5.359, 5.918, 4.834], [2.443, 10.84, 8.119], [1.585, 8.192, 6.09], [10.105, 10.244, 0.537], [0.254, 3.301, 3.079], [0.5, 9.2, 9.536]], "Si": [[2.975, 7.336, 6.031], [3.98, 4.536, 1.911], [8.181, 5.969, 2.018], [0.748, 3.216, 4.675], [5.338, 9.014, 10.851], [6.703, 2.049, 10.581], [0.344, 10.596, 10.336], [7.723, 1.372, 4.003], [5.462, 1.023, 5.941], [4.484, 6.73, 3.747], [0.059, 5.84, 9.957]], "Sn": [[8.437, 7.599, 8.165], [5.937, 5.55, 10.289], [10.562, 2.687, 9.83], [7.192, 10.439, 8.56], [1.015, 8.429, 3.925], [4.369, 9.737, 4.662], [1.164, 5.02, 7.005], [2.626, 10.384, 1.917], [1.303, 2.242, 1.613], [9.786, 1.503, 6.791], [2.639, 1.597, 6.938]]}}, "run_times": ["melt and quench on the learned potential PET-MAD-S 1.6 (with VASP's single points, to correct its pressure), 6 runs (96 to 104 atoms): 3,908 to 8,486 s each on 16 vCPUs (AMD EPYC).", "r²SCAN+rVV10 relaxation in VASP, 6 runs (96 to 104 atoms): 456 to 3,517 s each on 16 vCPUs (AMD EPYC, Intel Xeon).", "r²SCAN response to a field in VASP, 4 runs (96 to 104 atoms): 1,126 to 2,889 s each on 16 vCPUs (AMD EPYC, Intel Xeon).", "r²SCAN+rVV10 force constants in VASP, 4 runs (96 to 104 atoms): 705 to 1,386 s each on 16 vCPUs (AMD EPYC).", "r²SCAN+rVV10 elastic constants in VASP, 6 runs (96 to 104 atoms): 1,229 to 2,309 s each on 16 vCPUs (AMD EPYC).", "HSE06 levels in VASP, 4 runs (96 to 104 atoms): 170 to 356 s each on 16 vCPUs (AMD EPYC, Intel Xeon).", "r²SCAN optical spectrum in VASP, 4 runs (96 to 104 atoms): 811 to 1,772 s each on 16 vCPUs (AMD EPYC, Intel Xeon)."]}